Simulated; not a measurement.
{"formula": "TiV3O9", "space_group": "Cc", "property": "phonon spectrum", "method": {"name": "harmonic phonons by finite displacements in r²SCAN+U", "program": "The DFT code for the forces and phonopy 4.13 for the interpolation, with our own scripts for the force constants and sums", "known_error": "In our tests of r²SCAN on magnetic insulators, mostly with a U, the highest optical frequency at Γ, without any longitudinal shift, was typically 1% from the measured one and at worst 35% (17 crystals), and the entropy, which lacks the spins' part, up to 22% too low (4)."}, "notes": ["The force constants are from frozen waves at 6 distinct wavevectors, on a superlattice that is at least 13 Å across.", "The LO–TO splitting is from Born charges and ε∞ found by perturbation theory with PBEsol+U, on the crystal as relaxed in PBEsol+U, with a U of 2.4 eV on V, so the longitudinal modes and the highest frequency are less sure than the rest.", "The sums over the modes are given whether or not the crystal survives to each temperature, and leave out anharmonicity, thermal expansion and the spins' part.", "An instability between the calculated wavevectors could be missed, as could a weak one to a uniform strain.", "The Debye temperature is that of a Debye spectrum with the same mean frequency, and can lie far from the usual one, which rests on the sound waves.", "Wavevectors q are in the reciprocal axes of the conventional cell.", "The remaining notes are on the crystal's structure and ground state.", "r²SCAN+U can choose the wrong magnetic order, or give one to a crystal that really has none.", "A U can give moments to a compound with one d electron that really has none, as it does the metal SrVO₃, and VO₂, whose ions really pair."], "caution": "Some of these results are doubtful; see the notes after them.", "values": {"has_imaginary_modes": false, "highest_frequency_cm-1": 1009, "optical_frequencies_at_gamma_cm-1": [53, 71, 85, 86, 95, 101, 112, 118, 135, 145, 146, 152, 160, 165, 167, 175, 178, 193, 203, 206, 215, 222, 227, 235, 238, 243, 258, 265, 266, 272, 280, 289, 296, 303, 307, 312, 314, 324, 326, 330, 337, 352, 353, 362, 365, 375, 378, 380, 384, 386, 435, 455, 456, 466, 473, 535, 550, 709, 712, 721, 723, 737, 749, 776, 778, 781, 793, 799, 809, 811, 891, 901, 928, 980, 1009], "frequencies_at_zone_boundary_cm-1": {"q = (1/2, 1/2, 1/2)": [28, 55, 59, 68, 75, 80, 81, 92, 101, 109, 123, 127, 131, 143, 155, 159, 165, 170, 177, 193, 200, 206, 209, 212, 217, 221, 226, 239, 244, 252, 259, 268, 271, 280, 286, 294, 300, 308, 314, 320, 327, 331, 340, 346, 352, 359, 365, 372, 374, 378, 386, 393, 403, 423, 457, 467, 471, 484, 542, 556, 707, 712, 728, 735, 747, 767, 777, 781, 789, 790, 803, 810, 893, 897, 929, 932, 994, 998], "q = (1, 0, 0)": [33, 60, 71, 74, 80, 87, 89, 93, 102, 109, 122, 125, 143, 147, 154, 157, 164, 169, 176, 181, 200, 201, 205, 219, 220, 221, 228, 239, 246, 248, 256, 269, 270, 272, 289, 298, 305, 309, 312, 318, 327, 331, 334, 339, 344, 352, 362, 379, 380, 385, 394, 414, 425, 429, 460, 463, 472, 483, 540, 546, 711, 711, 730, 732, 743, 768, 778, 780, 787, 798, 809, 817, 886, 900, 928, 936, 988, 1008], "q = (1/2, 1/2, 0)": [38, 43, 60, 65, 72, 78, 83, 100, 108, 112, 122, 136, 139, 143, 148, 156, 171, 176, 186, 195, 202, 208, 213, 216, 225, 227, 232, 241, 247, 254, 257, 264, 275, 279, 285, 296, 300, 308, 310, 321, 330, 333, 336, 346, 349, 362, 365, 369, 374, 379, 380, 394, 404, 425, 454, 466, 470, 476, 542, 546, 704, 718, 725, 738, 752, 761, 777, 781, 784, 795, 805, 808, 889, 900, 930, 931, 994, 998], "q = (0, 0, 1/2)": [48, 48, 55, 55, 71, 71, 81, 81, 106, 106, 120, 120, 148, 148, 157, 157, 182, 182, 197, 197, 208, 208, 215, 215, 227, 227, 233, 233, 249, 249, 261, 261, 282, 282, 297, 297, 309, 309, 314, 314, 330, 330, 337, 337, 351, 351, 367, 367, 381, 381, 389, 389, 425, 425, 457, 457, 468, 468, 545, 545, 711, 711, 725, 725, 747, 747, 779, 779, 793, 793, 807, 807, 890, 890, 935, 935, 998, 998], "q = (1, 0, 1/2)": [49, 49, 72, 72, 86, 86, 97, 97, 113, 113, 128, 128, 134, 134, 152, 152, 162, 162, 199, 199, 202, 202, 212, 212, 224, 224, 229, 229, 249, 249, 262, 262, 284, 284, 288, 288, 303, 303, 315, 315, 326, 326, 343, 343, 354, 354, 369, 369, 383, 383, 400, 400, 424, 424, 454, 454, 474, 474, 539, 539, 714, 714, 731, 731, 759, 759, 779, 779, 787, 787, 814, 814, 893, 893, 937, 937, 998, 998]}, "dispersion_cm-1": {"(ζ, 0, 0)": {"ζ = 0": [0, 0, 0, 55, 71, 86, 86, 95, 101, 116, 118, 135, 145, 146, 153, 160, 165, 167, 176, 178, 196, 203, 214, 218, 222, 234, 235, 239, 243, 258, 266, 266, 280, 289, 296, 298, 306, 307, 312, 324, 326, 330, 331, 343, 352, 353, 362, 374, 377, 380, 384, 386, 435, 437, 456, 459, 466, 477, 544, 550, 709, 714, 723, 729, 745, 749, 778, 781, 793, 799, 808, 809, 891, 900, 924, 928, 982, 1009], "ζ = 1/2*": [40, 42, 54, 56, 62, 87, 92, 98, 110, 111, 125, 131, 138, 141, 146, 153, 161, 170, 184, 188, 190, 203, 213, 222, 225, 228, 234, 236, 250, 250, 257, 263, 274, 287, 295, 295, 301, 307, 314, 321, 325, 333, 337, 340, 351, 353, 364, 369, 374, 384, 394, 395, 429, 433, 455, 465, 469, 479, 542, 548, 709, 713, 727, 731, 744, 759, 780, 780, 789, 798, 808, 813, 889, 901, 924, 932, 986, 1009], "ζ = 1": [33, 60, 71, 74, 80, 87, 89, 93, 102, 109, 122, 125, 143, 147, 154, 157, 164, 169, 176, 181, 200, 201, 205, 219, 220, 221, 228, 239, 246, 248, 256, 269, 270, 272, 289, 298, 305, 309, 312, 318, 327, 331, 334, 339, 344, 352, 362, 379, 380, 385, 394, 414, 425, 429, 460, 463, 472, 483, 540, 546, 711, 711, 730, 732, 743, 768, 778, 780, 787, 798, 809, 817, 886, 900, 928, 936, 988, 1008]}, "(0, ζ, 0)": {"ζ = 0": [0, 0, 0, 53, 71, 85, 87, 95, 104, 112, 118, 135, 145, 148, 152, 164, 165, 167, 175, 179, 193, 204, 206, 215, 222, 227, 236, 238, 256, 260, 265, 271, 278, 282, 289, 297, 303, 312, 314, 324, 326, 328, 336, 337, 352, 356, 362, 365, 375, 378, 384, 386, 417, 437, 455, 463, 473, 499, 535, 555, 709, 712, 721, 737, 747, 760, 776, 778, 783, 799, 805, 811, 889, 901, 927, 931, 980, 1009], "ζ = 1/2*": [21, 47, 57, 69, 73, 77, 89, 98, 102, 110, 118, 124, 141, 142, 153, 159, 172, 177, 182, 189, 197, 212, 214, 215, 222, 226, 234, 239, 244, 250, 256, 264, 274, 287, 292, 295, 300, 304, 314, 321, 326, 333, 342, 344, 345, 353, 363, 371, 374, 379, 381, 400, 412, 420, 454, 467, 475, 478, 541, 546, 702, 713, 730, 737, 747, 764, 776, 781, 784, 796, 802, 810, 891, 900, 927, 933, 994, 999], "ζ = 1": [33, 60, 71, 74, 80, 87, 89, 93, 102, 109, 122, 125, 143, 147, 154, 157, 164, 169, 176, 181, 200, 201, 205, 219, 220, 221, 228, 239, 246, 248, 256, 269, 270, 272, 289, 298, 305, 309, 312, 318, 327, 331, 334, 339, 344, 352, 362, 379, 380, 385, 394, 414, 425, 429, 460, 463, 472, 483, 540, 546, 711, 711, 730, 732, 743, 768, 778, 780, 787, 798, 809, 817, 886, 900, 928, 936, 988, 1008]}, "(0, 0, ζ)": {"ζ = 0": [0, 0, 0, 54, 71, 86, 86, 95, 101, 117, 118, 139, 146, 148, 153, 160, 167, 168, 175, 178, 194, 203, 214, 222, 223, 235, 238, 243, 244, 258, 266, 269, 280, 288, 296, 301, 306, 307, 312, 314, 326, 330, 334, 338, 353, 353, 362, 369, 378, 380, 384, 386, 426, 435, 456, 457, 466, 473, 540, 550, 709, 718, 723, 730, 737, 749, 778, 781, 793, 794, 805, 809, 888, 891, 928, 938, 982, 1009], "ζ = 1/4*": [23, 34, 49, 49, 63, 84, 85, 94, 98, 101, 125, 134, 144, 152, 158, 164, 167, 171, 187, 189, 200, 206, 214, 224, 226, 228, 234, 235, 250, 251, 267, 271, 276, 287, 291, 301, 307, 309, 314, 315, 325, 332, 334, 343, 350, 354, 360, 369, 380, 380, 385, 388, 426, 430, 457, 458, 466, 471, 542, 548, 709, 715, 723, 730, 740, 750, 779, 780, 793, 793, 805, 810, 889, 891, 930, 938, 987, 1007], "ζ = 1/2": [48, 48, 55, 55, 71, 71, 81, 81, 106, 106, 120, 120, 148, 148, 157, 157, 182, 182, 197, 197, 208, 208, 215, 215, 227, 227, 233, 233, 249, 249, 261, 261, 282, 282, 297, 297, 309, 309, 314, 314, 330, 330, 337, 337, 351, 351, 367, 367, 381, 381, 389, 389, 425, 425, 457, 457, 468, 468, 545, 545, 711, 711, 725, 725, 747, 747, 779, 779, 793, 793, 807, 807, 890, 890, 935, 935, 998, 998]}}, "density_of_states": {"bin_width_cm-1": 100, "percent_of_modes": [10, 16, 20, 20, 8, 3, 0, 13, 5, 4, 1]}, "mean_frequency_cm-1": 389, "mean_frequency_by_element_cm-1": {"Ti": 260, "V": 394, "O": 402}, "debye_temperature_of_the_mean_frequency_K": 747, "widest_gap_cm-1": 146, "branch_groups": [{"branches": 58, "range_cm-1": [0, 499], "kinetic_energy_percent": {"O": 68, "V": 22}}, {"branches": 2, "range_cm-1": [535, 556], "kinetic_energy_percent": {"V": 57, "O": 42}}, {"branches": 6, "range_cm-1": [702, 768], "kinetic_energy_percent": {"O": 69, "V": 29}}, {"branches": 6, "range_cm-1": [775, 817], "kinetic_energy_percent": {"O": 71, "V": 27}}, {"branches": 2, "range_cm-1": [886, 902], "kinetic_energy_percent": {"O": 91}}, {"branches": 2, "range_cm-1": [921, 948], "kinetic_energy_percent": {"O": 87, "V": 12}}, {"branches": 2, "range_cm-1": [980, 1009], "kinetic_energy_percent": {"O": 81, "V": 19}}], "zero_point_energy_meV_per_atom": 72.4, "vibrational_free_energy_meV_per_atom": {"50 K": 72, "100 K": 70, "200 K": 60, "298 K": 43, "600 K": -44, "1000 K": -215}, "vibrational_entropy_J_per_K_mol_atoms": {"50 K": 1.9, "100 K": 5.6, "200 K": 13.5, "298 K": 20.1, "600 K": 34.6, "1000 K": 46.6}, "isochoric_heat_capacity_J_per_K_mol_atoms": {"50 K": 3.3, "100 K": 8.1, "200 K": 14.7, "298 K": 18.3, "600 K": 22.6, "1000 K": 24.0}, "isochoric_specific_heat_at_298_K_J_per_g_K": 0.691, "mean_on_site_force_constant_N_per_m": {"Ti": 258, "V": 678, "O": 223}, "rms_displacement_along_one_axis_at_298_K_Å": null, "rms_displacement_along_one_axis_at_0_K_Å": null, "rms_displacement_by_axis_at_298_K_Å": null}, "structure": {"cell": {"a": 14.106, "b": 6.979, "c": 10.124, "beta": 126.38}, "sites": [["Ti", "4a", 0, 0.2448, 0], ["V", "4a", 0.122, 0.4045, 0.813], ["V", "4a", 0.2529, 0.0284, 0.7527], ["V", "4a", 0.3684, 0.3984, 0.6767], ["O", "4a", 0.016, 0.355, 0.8392], ["O", "4a", 0.0832, 0.4531, 0.1502], ["O", "4a", 0.1428, 0.1008, 0.0914], ["O", "4a", 0.1919, 0.1824, 0.8141], ["O", "4a", 0.2449, 0.4921, 0.5018], ["O", "4a", 0.3278, 0.1636, 0.6968], ["O", "4a", 0.3495, 0.1224, 0.4046], ["O", "4a", 0.4087, 0.4691, 0.3404], ["O", "4a", 0.4776, 0.381, 0.6549]], "relaxed_in": "r²SCAN+U (U = 1.4 eV on Ti and 1 eV on V)", "starting_structure": "a calculated one from the Alexandria database"}, "ground_state": {"method": "r²SCAN+U", "program": "dft", "energy_above_hull_meV_per_atom": 46, "magnetic_order": "ferromagnetic", "kind_of_order_is_decided_in_this_method": false}, "notes_on_the_results": {"notes": ["No mode is imaginary at the wavevectors that were calculated. Between them the interpolation dips to 16i cm⁻¹ in a few modes, which is probably its own error. Calculated directly at q = (0, 2/3, 0), where it gave 16i, the lowest mode is 14 cm⁻¹. The interpolation dips at q = (1/6, 1/6, 1/6) too, where there is no direct result.", "The optical frequencies at Γ are without the shift of the longitudinal modes, which takes none above the highest.", "The zone's boundary is listed only where a wave doubles the cell. The softest mode there has 59% of its kinetic energy on O, 24% on V and 17% on Ti. O moves furthest.", "The displacements are unsettled and may be far off, and the sums at 50 to 200 K are less sure than the rest, since they rest on the longest waves, which the interpolation makes too soft.", "The forces are those of its calculated ferromagnetic order at 0 K.", "The dispersion's lines are in the reciprocal axes of the conventional cell, and run from Γ up to the wave that doubles the primitive cell. A point with * is interpolated, which is least sure for the lowest branches, and can make a real mode imaginary. At ζ = 0 the longitudinal modes have their shift for that direction. Here the interpolation may well make the lowest modes too soft.", "The remaining notes are on the crystal's structure and ground state.", "The magnetic order is undecided, since the lowest states are too close to rank with confidence."]}, "run_times": {"this_property": ["r²SCAN+U single point, 431 runs (spin-polarised): from 67 s (26 atoms, 144 k-points) to 7.9 min (78 atoms, 48 k-points) on 16 vCPUs (AMD EPYC), summing to 23 h.", "PBEsol+U single point, 2 runs (26 atoms, 30 k-points, spin-polarised): 36 to 41 s each on 4 vCPUs (AMD EPYC).", "PBEsol+U single point, 2 runs (26 atoms, spin-polarised): 38 s (108 k-points) and 40 s (128 k-points) on 16 vCPUs (AMD EPYC).", "PBEsol+U search for the lowest filling of the orbitals (26 atoms, 12 k-points, spin-polarised, light settings): 4.6 min on 4 vCPUs (AMD EPYC).", "PBEsol+U relaxation (26 atoms, 48 k-points, spin-polarised, 8 steps): 53 s on 16 vCPUs (AMD EPYC).", "PBEsol+U single point with band energies, 2 runs (26 atoms, 108 k-points, spin-polarised): 45 s (bands at 17 k-points) and 76 s (bands at 108 k-points) on 16 vCPUs (AMD EPYC).", "PBEsol+U DFPT permittivity and Born charges with their ground state (26 atoms, 108 k-points, further k-points of its own for the field's response, spin-polarised): 13 s on one H100 GPU.", "phonopy, phonon spectrum and thermal properties from given force constants (26 atoms): 12 s on 4 vCPUs (AMD EPYC).", "phonopy, phonon density of states from given force constants (26 atoms): 6 s on 4 vCPUs (AMD EPYC).", "phonopy, phonon dispersion from given force constants (26 atoms): 2 s on 4 vCPUs (AMD EPYC).", "Together these used 369 vCPU-hours and 13 s of an H100."]}}